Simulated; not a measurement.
{"formula": "RbAuTe", "space_group": "P6_3/mmc", "property": "Mössbauer parameters", "of": {"nucleus": "197Au"}, "method": {"name": "r²SCAN+rVV10", "program": "dft", "known_error": "Those of linear gold(I) were 11 to 38% too small, and those of square-planar gold(III) up to 1.9 mm/s off, most of all where the measured one is near zero."}, "notes": ["Spin–orbit coupling is left out, which can move the gradients at and beside Au and Te. In our tests it moved some heavy elements' by next to nothing, and Bi's in Bi₂Se₃ by over half.", "The remaining notes are on the crystal's structure and ground state.", "The measured crystal that matches it was made under high pressure, and may be only metastable at normal pressure."], "caution": "The crystal's structure or ground state is in some doubt; see the notes after the results.", "values": {"sites": {"Au": {"isomer_shift_mm_per_s": null, "quadrupole_splitting_mm_per_s": 4.26, "Vzz_1e21_V_per_m2": 40.1, "asymmetry": 0, "Vzz_axis": "along c"}}}, "structure": {"cell": {"a": 4.713, "c": 10.223}, "sites": [["Rb", "2a", 0, 0, 0], ["Au", "2c", "1/3", "2/3", 0.25], ["Te", "2d", "1/3", "2/3", 0.75]], "relaxed_in": "r²SCAN+rVV10", "starting_structure": "a measured one from the Crystallography Open Database"}, "ground_state": {"method": "r²SCAN+rVV10", "program": "dft", "energy_above_hull_meV_per_atom": 0, "magnetic_order": "none"}, "notes_on_the_results": {"notes": ["The parameters are for atoms at rest. Velocities are for the γ ray of 77.3 keV. The splitting has the sign of eQVzz, for the ground level's tabulated quadrupole moment Q of +547 mb (Stone, IAEA, INDC(NDS)-0833, 2021).", "At Au the isomer shift comes out as +1.61 mm/s.", "By Löwdin's projections in the DFT code, Au's d orbitals hold 9.82 electrons, and dxy + dx²−y² − (dxz + dyz)/2 − dz² is −0.04, with z along the axis of Vzz. These counts move charge from anions to cations, so they compare only between sites with like neighbours, and to about 0.03 electron. A positive imbalance makes Vzz more positive, but uneven p orbitals, which aren't counted, often outweigh it.", "The isomer shift is against a source in Pt, from the density at the nucleus by a straight line that is fitted to the measured shifts of 12 sites. It misses those by nearly a fifth of their range, so the shift isn't given as a value.", "The remaining notes are on the crystal's structure and ground state.", "The ground state's bands, in r²SCAN+rVV10, touch or overlap only slightly, and that functional can close a real gap."]}, "run_times": {"this_property": ["r²SCAN+rVV10 single point with electric field gradients (6 atoms, 2,312 k-points): 61 s on 4 vCPUs (Intel Xeon).", "r²SCAN+rVV10 single point with electric field gradients on a coarser k-mesh as a check (6 atoms, 1,372 k-points): 42 s on 4 vCPUs (Intel Xeon).", "r²SCAN+rVV10 single point (6 atoms, 605 k-points): 17 s on 4 vCPUs (AMD EPYC).", "Together these used 8.0 vCPU-minutes."]}}